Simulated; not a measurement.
{"material": "amorphous SiO₂/largely crystalline HfO₂ with an oxide layer of 75% Ca and 25% Li", "family": "dipole layers between amorphous silica and largely crystalline hafnia", "design": {"dopant": "Ca", "codopant": "Li", "share": 25}, "added_cations_1e14_per_cm2": {"Ca": 5.44, "Li": 1.81}, "method": "Learned potentials made this structure. NEP89 quenched the two films, and PET-MAD relaxed them, and then, with every mass set to 25 u, melted the middle of the stack at 5000 K, held it at 3200 K for 4.5 ps, cooled it to 1400 K in 9 ps and then to 100 K, and relaxed it. r²SCAN at 500 eV (PAW, Γ point, dipole correction) then relaxed it for up to 12 steps, towards 0.12 eV/Å. Atoms tagged 0 stayed where the potentials put them, and those tagged 2 moved as one body. The undoped stacks' and crystalline oxides' values were calculated beforehand in the DFT code, with the same PAW files. A threshold shift is the vacuum step of a blank, which is the same stack with a layer of HfO₂, less this stack's.", "check_against_measurements": "This method missed its check: for six elements, differences between mean shifts were 0.32 V off, where 0.25 was allowed and predicting no change gives 0.44. That supports a large change's direction, and not its size. The other quantities are unchecked. No measured shift was compared for Ca. No measured shift was compared for Li.", "limits": "There is no silicon channel, gate metal or fixed charge, and the layer was put at the interface by hand. The potentials have no explicit long-range electrostatics. PET-MAD's energies favour large dipoles more than r²SCAN's do, so it probably exaggerates differences between layers. The slab's free faces can set its gap. The melt's height is fixed by an assumed volume for each oxide, which the added thickness mostly repeats.", "note": "This is one small glass. Its step scatters from glass to glass by 0.6 to 1.2 V, depending on the layer, so only the mean of many is a prediction. A state's shares are as the DFT code divides it among the atoms, and another division would give other shares.", "zero_of_the_shifts": "The blank only adds HfO₂ to HfO₂, which should shift nothing, yet its vacuum step lies 0.26 ± 0.05 V from that of the stack with no layer, for an unknown cause. So the zero of these shifts is unsure by about that much, and those from the blank were mostly more negative than the measured ones.", "threshold_shift_of_all_cells_V": {"mean": -0.834, "standard_error": 0.082, "cells": 124, "mean_from_the_stack_with_no_layer": -0.563}, "r2SCAN": {"vacuum_step_hafnia_less_silica_eV": -1.114, "slab_gap_eV": 3.862, "highest_filled_state_shares": {"Si": 0.01, "O": 0.93, "Hf": 0.05, "Ca": 0.01, "Li": 0.0}, "lowest_empty_state_shares": {"Si": 0.0, "O": 0.41, "Hf": 0.59, "Ca": 0.0, "Li": 0.0}, "threshold_shift_V": -0.798, "largest_force_left_eV_per_angstrom": 0.078, "dopants": {"Ca": {"effective_coordination_number": 4.69, "oxygen_bond_angstrom": 2.346, "share_of_its_oxygens_on_Si": 0.71, "share_of_its_oxygens_on_Hf": 0.48}, "Li": {"effective_coordination_number": 3.6, "oxygen_bond_angstrom": 1.968, "share_of_its_oxygens_on_Si": 0.88, "share_of_its_oxygens_on_Hf": 0.12}}, "Si_O_Si_bridges": 40, "oxygens_on_one_Si": 16, "O_O_bonds": 0}, "structure_from_the_learned_potentials": {"cell_angstrom": [10.5, 10.5, 28.0], "elements": "Si Si O O O O Si Si O Si Si Si O O Si O O O O O Si Si Si O Si Si O O Si Si O Si O O O O O Si Si O O O O O O O O O O O Si O Si O O O Si O O O Si O O O O O O O O Si Si O O O O O O O O Hf Hf O Hf Hf O O Hf O O Hf Hf O O O Hf O O O O O O O Hf O O Hf Hf Hf Hf O O Hf Hf O O O Hf Hf O O O O O O Hf O O Hf Hf O O O O Hf O O Hf O O O Hf O Hf O Ca O Ca Ca Li O O Li Ca O Ca O O Ca O", "tags": "010100010111011111010101011000001110111100011011101101011010000110011010122222112222222112211212121211111112222112212221112122121212211111221111111111111111111", "positions_angstrom": [[0.085, 1.847, 6.134], [2.19, 3.763, 10.417], [5.733, 1.923, 8.796], [3.687, 2.717, 14.189], [9.48, 2.924, 5.502], [9.494, 8.159, 6.073], [8.336, 3.964, 6.129], [3.625, 2.833, 12.594], [6.788, 7.422, 5.844], [2.612, 2.148, 15.316], [6.919, 2.029, 9.927], [1.882, 6.981, 13.036], [6.843, 3.628, 5.555], [2.607, 6.893, 11.537], [5.476, 7.496, 10.919], [0.386, 0.906, 12.654], [5.089, 3.359, 12.146], [1.111, 10.332, 10.409], [8.656, 5.58, 6.025], [7.903, 5.92, 14.993], [0.212, 9.227, 6.424], [1.346, 1.14, 11.421], [4.4, 2.756, 8.401], [7.972, 1.894, 13.672], [8.275, 7.118, 6.505], [8.258, 7.718, 9.727], [2.581, 3.938, 11.996], [4.267, 8.167, 5.062], [3.259, 9.254, 5.812], [3.869, 7.798, 8.181], [1.657, 8.867, 5.701], [5.261, 3.991, 5.816], [2.429, 5.256, 16.528], [5.562, 5.848, 11.056], [2.995, 1.356, 11.975], [4.216, 2.88, 5.19], [8.748, 6.371, 10.385], [7.208, 0.744, 12.832], [3.364, 6.246, 15.622], [3.546, 3.402, 9.602], [1.594, 2.156, 5.584], [10.28, 0.24, 5.937], [2.362, 7.375, 8.608], [4.572, 7.88, 9.612], [5.076, 8.243, 12.265], [8.092, 7.309, 8.126], [8.295, 1.586, 9.187], [6.886, 8.139, 10.436], [6.839, 3.654, 10.252], [3.715, 9.208, 7.383], [6.21, 4.437, 11.571], [9.14, 9.115, 9.887], [5.203, 6.975, 5.741], [7.397, 4.618, 12.606], [8.313, 3.641, 7.71], [7.966, 9.829, 13.03], [0.241, 9.188, 9.625], [0.012, 2.103, 7.735], [0.623, 7.762, 10.316], [4.516, 6.73, 7.181], [3.172, 1.799, 5.861], [5.078, 5.465, 5.116], [3.427, 1.845, 7.472], [1.237, 2.446, 10.439], [9.632, 3.759, 9.778], [3.462, 0.288, 5.305], [4.916, 3.97, 7.428], [5.757, 0.478, 13.671], [6.779, 1.156, 11.286], [9.313, 2.744, 8.603], [1.876, 6.778, 10.071], [0.502, 9.185, 8.043], [7.654, 0.72, 16.547], [4.354, 4.283, 21.125], [1.877, 2.527, 22.883], [4.686, 6.032, 22.937], [9.936, 2.525, 22.938], [1.877, 6.03, 22.884], [9.804, 0.823, 18.233], [6.654, 6.624, 16.168], [3.243, 9.529, 21.41], [7.126, 9.531, 22.881], [5.831, 7.778, 22.511], [0.58, 4.274, 22.512], [4.354, 0.78, 21.126], [1.826, 7.78, 20.924], [0.579, 7.776, 22.511], [9.232, 3.52, 16.086], [7.815, 7.736, 17.516], [0.582, 0.775, 22.513], [8.494, 9.528, 21.41], [4.619, 4.491, 18.338], [10.415, 9.724, 15.358], [9.606, 0.777, 21.125], [7.782, 0.802, 18.534], [7.076, 7.776, 20.924], [3.266, 2.492, 16.787], [1.877, 9.528, 22.883], [8.419, 9.377, 19.319], [7.128, 6.031, 22.884], [0.396, 6.327, 13.077], [2.474, 0.53, 14.948], [9.314, 4.246, 17.876], [7.245, 4.792, 17.505], [5.995, 10.086, 18.595], [6.528, 8.286, 18.972], [6.299, 3.866, 18.949], [3.242, 6.032, 21.41], [5.829, 0.778, 22.512], [4.685, 9.528, 22.937], [7.124, 2.528, 22.882], [1.667, 9.508, 16.012], [6.251, 10.3, 15.51], [9.937, 6.026, 22.935], [1.826, 4.279, 20.927], [2.731, 6.117, 14.135], [8.493, 2.526, 21.411], [8.493, 6.026, 21.41], [4.683, 2.532, 22.938], [5.862, 2.009, 18.456], [8.271, 2.773, 19.192], [8.866, 5.994, 19.36], [9.604, 4.274, 21.126], [4.902, 5.827, 15.573], [3.243, 2.531, 21.41], [7.076, 0.778, 20.926], [3.051, 2.297, 19.291], [5.828, 4.28, 22.513], [2.727, 4.123, 18.194], [7.073, 4.28, 20.927], [2.76, 5.995, 19.26], [1.826, 0.781, 20.925], [9.604, 7.777, 21.123], [2.992, 7.751, 18.428], [3.009, 7.77, 16.259], [0.684, 3.313, 18.388], [0.993, 1.367, 18.921], [10.141, 5.971, 17.162], [4.355, 7.78, 21.123], [9.936, 9.526, 22.937], [4.183, 0.786, 18.196], [1.192, 2.853, 15.096], [9.677, 7.498, 18.329], [3.46, 9.536, 19.272], [10.142, 9.25, 13.126], [2.001, 0.344, 17.584], [3.752, 9.87, 13.071], [9.809, 1.494, 15.05], [6.723, 8.357, 13.271], [5.042, 7.378, 18.093], [4.569, 0.029, 16.422], [8.2, 4.925, 9.262], [9.53, 4.91, 11.698], [1.03, 8.31, 17.909], [7.287, 3.804, 14.708], [6.342, 8.396, 15.22], [1.561, 5.172, 9.911], [0.422, 5.009, 15.175], [1.893, 8.534, 13.575]]}, "structure_after_r2SCAN": {"cell_angstrom": [10.5, 10.5, 28.0], "elements": "Si Si O O O O Si Si O Si Si Si O O Si O O O O O Si Si Si O Si Si O O Si Si O Si O O O O O Si Si O O O O O O O O O O O Si O Si O O O Si O O O Si O O O O O O O O Si Si O O O O O O O O Hf Hf O Hf Hf O O Hf O O Hf Hf O O O Hf O O O O O O O Hf O O Hf Hf Hf Hf O O Hf Hf O O O Hf Hf O O O O O O Hf O O Hf Hf O O O O Hf O O Hf O O O Hf O Hf O Ca O Ca Ca Li O O Li Ca O Ca O O Ca O", "tags": "010100010111011111010101011000001110111100011011101101011010000110011010122222112222222112211212121211111112222112212221112122121212211111221111111111111111111", "positions_angstrom": [[0.085, 1.847, 6.134], [2.123, 3.734, 10.376], [5.733, 1.923, 8.796], [3.979, 2.581, 13.934], [9.48, 2.924, 5.502], [9.494, 8.159, 6.073], [8.336, 3.964, 6.129], [3.699, 2.76, 12.379], [6.788, 7.422, 5.844], [3.04, 1.893, 15.104], [6.977, 2.014, 9.842], [2.239, 6.857, 12.922], [6.843, 3.628, 5.555], [2.808, 6.85, 11.37], [5.496, 7.423, 10.838], [0.58, 0.711, 12.632], [5.082, 3.269, 11.765], [1.188, 10.314, 10.306], [8.656, 5.58, 6.025], [8.533, 5.646, 14.616], [0.212, 9.227, 6.424], [1.428, 1.068, 11.347], [4.4, 2.756, 8.401], [8.317, 1.891, 13.39], [8.275, 7.118, 6.505], [8.311, 7.696, 9.721], [2.565, 3.862, 11.955], [4.267, 8.167, 5.062], [3.259, 9.254, 5.812], [3.869, 7.798, 8.181], [1.657, 8.867, 5.701], [5.261, 3.991, 5.816], [3.002, 4.958, 16.172], [5.565, 5.783, 10.825], [3.087, 1.297, 11.768], [4.216, 2.88, 5.19], [8.861, 6.373, 10.383], [7.484, 0.73, 12.66], [3.929, 5.976, 15.292], [3.475, 3.413, 9.54], [1.594, 2.156, 5.584], [10.28, 0.24, 5.937], [2.362, 7.375, 8.608], [4.648, 7.954, 9.557], [5.154, 8.105, 12.23], [8.092, 7.309, 8.126], [8.32, 1.535, 9.078], [6.956, 8.071, 10.495], [6.962, 3.638, 10.144], [3.715, 9.208, 7.383], [6.21, 4.395, 11.402], [9.177, 9.095, 9.886], [5.203, 6.975, 5.741], [7.284, 4.589, 12.538], [8.313, 3.641, 7.71], [8.23, 9.803, 12.948], [0.273, 9.171, 9.615], [0.012, 2.103, 7.735], [0.69, 7.787, 10.384], [4.516, 6.73, 7.181], [3.172, 1.799, 5.861], [5.078, 5.465, 5.116], [3.427, 1.845, 7.472], [1.2, 2.401, 10.434], [9.642, 3.724, 9.805], [3.462, 0.288, 5.305], [4.916, 3.97, 7.428], [6.059, 0.442, 13.512], [6.912, 1.085, 11.163], [9.313, 2.744, 8.603], [1.879, 6.744, 10.04], [0.502, 9.185, 8.043], [8.147, 0.473, 16.161], [4.949, 4.081, 20.734], [2.472, 2.325, 22.492], [5.281, 5.83, 22.545], [10.531, 2.323, 22.546], [2.472, 5.828, 22.492], [10.333, 0.674, 17.795], [7.254, 6.406, 15.743], [3.838, 9.327, 21.018], [7.721, 9.329, 22.49], [6.426, 7.576, 22.12], [1.175, 4.072, 22.121], [4.949, 0.578, 20.735], [2.421, 7.578, 20.533], [1.174, 7.574, 22.12], [9.666, 3.306, 15.812], [8.404, 7.557, 17.048], [1.177, 0.573, 22.121], [9.089, 9.326, 21.018], [5.152, 4.233, 17.953], [10.812, 9.438, 15.194], [10.201, 0.575, 20.734], [8.322, 0.594, 18.144], [7.671, 7.574, 20.533], [3.848, 2.202, 16.489], [2.472, 9.326, 22.492], [9.036, 9.158, 18.914], [7.723, 5.829, 22.493], [0.74, 6.245, 12.997], [2.926, 0.3, 14.681], [9.851, 4.044, 17.562], [7.755, 4.604, 17.155], [6.581, 9.843, 18.252], [7.155, 8.052, 18.567], [6.822, 3.647, 18.581], [3.838, 5.83, 21.019], [6.424, 0.576, 22.121], [5.28, 9.326, 22.545], [7.719, 2.326, 22.49], [2.121, 9.21, 15.678], [6.761, 9.996, 15.145], [10.532, 5.824, 22.543], [2.421, 4.077, 20.535], [3.215, 5.924, 13.831], [9.088, 2.324, 21.02], [9.089, 5.824, 21.018], [5.278, 2.33, 22.547], [6.427, 1.789, 18.051], [8.816, 2.562, 18.832], [9.373, 5.848, 18.963], [10.199, 4.072, 20.735], [5.476, 5.563, 15.21], [3.838, 2.329, 21.018], [7.671, 0.576, 20.534], [3.593, 2.088, 18.936], [6.424, 4.078, 22.122], [3.243, 3.931, 17.903], [7.669, 4.078, 20.536], [3.356, 5.801, 18.886], [2.421, 0.579, 20.534], [10.2, 7.575, 20.731], [3.617, 7.551, 18.054], [3.594, 7.487, 15.942], [1.219, 3.115, 18.047], [1.521, 1.15, 18.554], [10.734, 5.739, 16.824], [4.95, 7.578, 20.732], [10.531, 9.324, 22.545], [4.717, 0.57, 17.807], [1.592, 2.55, 15.0], [10.248, 7.316, 17.904], [4.037, 9.33, 18.897], [10.403, 8.992, 13.02], [2.52, 0.106, 17.26], [4.028, 9.89, 12.867], [10.173, 1.255, 14.88], [6.994, 8.27, 12.809], [5.654, 7.142, 17.734], [5.096, -0.337, 16.107], [8.31, 4.945, 9.245], [9.463, 4.922, 11.827], [1.616, 8.082, 17.532], [7.559, 3.589, 14.592], [6.88, 8.108, 14.764], [1.503, 5.158, 9.897], [0.928, 4.719, 14.885], [2.263, 8.382, 13.54]]}, "run_times": ["melt and quench of 2 cells with the learned potential PET-MAD, 64 runs (159 atoms): 1,928 to 5,851 s each on 4 vCPUs (AMD EPYC, Intel Xeon).", "r²SCAN relaxation, 124 runs (159 atoms): 124 to 1,254 s each on 16 vCPUs (AMD EPYC, Intel Xeon).", "HSE06 single point, 4 runs (159 atoms): 362 to 1,818 s each on 16 vCPUs (AMD EPYC, Intel Xeon)."]}